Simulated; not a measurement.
{"series": "Responses to fields and strains: Fluorite oxides with 1 Sr on cation sites and 1 anion vacancy, in a cell of 32 formula units, as a (111) film at +3% strain", "what_changes": "the host", "about": "These values are gathered from the members' own records, and the series may have further members that aren't given here. A pair of members is compared in the methods that have both. The methods disagree on it if two put it in opposite orders, each by more than any stated margin, and it's otherwise too close to tell if one is within that margin. Signs are counted likewise. A percentage is null where the mean size is within the margin. Agreement between methods doesn't show that they're right.", "quantities": [{"quantity": "the polar phase's static permittivity normal to the film", "methods_and_checks": ["DFT, for one domain at 0 K, from structures that the learned potential PET-MAD proposed. Each functional has its own relaxations. Against measurements, the static permittivity of stress-free cells in r²SCAN+rVV10 had errors of −31 to +145% (8 values) in HfO2 and its alloys and −11 to +27% (6 values) in ZrO2 and its alloys."], "members": [{"member": "Hf0.5Zr0.5O2", "r²SCAN+rVV10": 28.4, "r²SCAN": 29.2, "PBEsol": 29.8, "LDA": 28.0}, {"member": "HfO2", "r²SCAN+rVV10": 23.5, "r²SCAN": 25.0, "PBEsol": 25.2, "LDA": 25.6}, {"member": "ZrO2", "note": "In r²SCAN the polar cell lies 26% of the way from the pure phase to the tetragonal phase, so its piezoelectric constants can be far from an undistorted one's.", "r²SCAN+rVV10": 35.9, "r²SCAN": 37.4, "PBEsol": 38.3, "LDA": 37.1}], "agreement": {"margin": 0.4, "all methods": {"on_each_member's_sign": {"agree": 3, "disagree": 0}, "on_each_pair's_order": {"agree": 3, "disagree": 0}}, "r²SCAN against r²SCAN+rVV10": {"on_each_member's_sign": {"agree": 3, "disagree": 0}, "on_each_pair's_order": {"agree": 3, "disagree": 0}, "mean_difference": 1.27, "mean_absolute_difference_as_percent_of_the_mean_size": 4.3, "mean_absolute_difference_in_changes_between_members_as_percent_of_their_mean_size": 5.6}, "PBEsol against r²SCAN+rVV10": {"on_each_member's_sign": {"agree": 3, "disagree": 0}, "on_each_pair's_order": {"agree": 3, "disagree": 0}, "mean_difference": 1.83, "mean_absolute_difference_as_percent_of_the_mean_size": 6.3, "mean_absolute_difference_in_changes_between_members_as_percent_of_their_mean_size": 8.1}, "LDA against r²SCAN+rVV10": {"on_each_member's_sign": {"agree": 3, "disagree": 0}, "on_each_pair's_order": {"agree": 3, "disagree": 0}, "mean_difference": 0.967, "mean_absolute_difference_as_percent_of_the_mean_size": 4.2, "mean_absolute_difference_in_changes_between_members_as_percent_of_their_mean_size": 20.2}}}, {"quantity": "the polar phase's e33, in C/m²", "methods_and_checks": ["DFT, for one domain at 0 K, from structures that the learned potential PET-MAD proposed. Each functional has its own relaxations. Signs are for an axis along the polarisation, as counted from the fluorite structure. This quantity wasn't checked against measurements in HfO2 or ZrO2."], "members": [{"member": "Hf0.5Zr0.5O2", "r²SCAN+rVV10": -1.58, "r²SCAN": -1.94, "PBEsol": -1.48, "LDA": -1.2}, {"member": "HfO2", "r²SCAN+rVV10": -1.76, "r²SCAN": -2.96, "PBEsol": -1.72, "LDA": -1.36}, {"member": "ZrO2", "note": "In r²SCAN the polar cell lies 26% of the way from the pure phase to the tetragonal phase, so its piezoelectric constants can be far from an undistorted one's.", "r²SCAN+rVV10": -1.53, "r²SCAN": -1.68, "PBEsol": -1.46, "LDA": -1.43}], "agreement": {"margin": 0.015, "all methods": {"on_each_member's_sign": {"agree": 3, "disagree": 0}, "on_each_pair's_order": {"agree": 1, "disagree": 2}}, "r²SCAN against r²SCAN+rVV10": {"on_each_member's_sign": {"agree": 3, "disagree": 0}, "on_each_pair's_order": {"agree": 3, "disagree": 0}, "mean_difference": -0.57, "mean_absolute_difference_as_percent_of_the_mean_size": 35.1, "mean_absolute_difference_in_changes_between_members_as_percent_of_their_mean_size": 456.5}, "PBEsol against r²SCAN+rVV10": {"on_each_member's_sign": {"agree": 3, "disagree": 0}, "on_each_pair's_order": {"agree": 3, "disagree": 0}, "mean_difference": 0.07, "mean_absolute_difference_as_percent_of_the_mean_size": 4.3, "mean_absolute_difference_in_changes_between_members_as_percent_of_their_mean_size": 26.1}, "LDA against r²SCAN+rVV10": {"on_each_member's_sign": {"agree": 3, "disagree": 0}, "on_each_pair's_order": {"agree": 1, "disagree": 2}, "mean_difference": 0.293, "mean_absolute_difference_as_percent_of_the_mean_size": 18.1, "mean_absolute_difference_in_changes_between_members_as_percent_of_their_mean_size": 130.4}}}, {"quantity": "the polar phase's d33 with its plane clamped, in pm/V", "methods_and_checks": ["DFT, for one domain at 0 K, from structures that the learned potential PET-MAD proposed. Each functional has its own relaxations. Signs are for an axis along the polarisation, as counted from the fluorite structure. This quantity wasn't checked against measurements in HfO2 or ZrO2."], "members": [{"member": "Hf0.5Zr0.5O2", "r²SCAN+rVV10": 3.18, "r²SCAN": 2.27, "PBEsol": 3.68, "LDA": 3.94}, {"member": "HfO2", "r²SCAN+rVV10": 0.36, "r²SCAN": -2.58, "PBEsol": 0.79, "LDA": 4.31}, {"member": "ZrO2", "note": "In r²SCAN the polar cell lies 26% of the way from the pure phase to the tetragonal phase, so its piezoelectric constants can be far from an undistorted one's.", "r²SCAN+rVV10": 10.04, "r²SCAN": 11.37, "PBEsol": 12.68, "LDA": 12.22}], "agreement": {"margin": 0.05, "all methods": {"on_each_member's_sign": {"agree": 2, "disagree": 1}, "on_each_pair's_order": {"agree": 2, "disagree": 1}}, "r²SCAN against r²SCAN+rVV10": {"on_each_member's_sign": {"agree": 2, "disagree": 1}, "on_each_pair's_order": {"agree": 3, "disagree": 0}, "mean_difference": -0.84, "mean_absolute_difference_as_percent_of_the_mean_size": 38.1, "mean_absolute_difference_in_changes_between_members_as_percent_of_their_mean_size": 44.1}, "PBEsol against r²SCAN+rVV10": {"on_each_member's_sign": {"agree": 3, "disagree": 0}, "on_each_pair's_order": {"agree": 3, "disagree": 0}, "mean_difference": 1.19, "mean_absolute_difference_as_percent_of_the_mean_size": 26.3, "mean_absolute_difference_in_changes_between_members_as_percent_of_their_mean_size": 22.8}, "LDA against r²SCAN+rVV10": {"on_each_member's_sign": {"agree": 3, "disagree": 0}, "on_each_pair's_order": {"agree": 2, "disagree": 1}, "mean_difference": 2.3, "mean_absolute_difference_as_percent_of_the_mean_size": 50.7, "mean_absolute_difference_in_changes_between_members_as_percent_of_their_mean_size": 33.0}}}, {"quantity": "the tetragonal phase's static permittivity normal to the film, with its fourfold axis at about 55° to the film's normal", "methods_and_checks": ["DFT, for one domain at 0 K, from structures that the learned potential PET-MAD proposed. Each functional has its own relaxations. Against measurements, the static permittivity of stress-free cells in r²SCAN+rVV10 had errors of −31 to +145% (8 values) in HfO2 and its alloys and −11 to +27% (6 values) in ZrO2 and its alloys."], "members": [{"member": "Hf0.5Zr0.5O2", "note": "In every method the tetragonal cell has distorted with the cell's own period, and only 15 to 22% of the Hf and Zr that could have eight bonds keep them. That can halve its permittivity.", "r²SCAN+rVV10": 26.6, "r²SCAN": 26.5, "PBEsol": 27.3, "LDA": 26.0}, {"member": "HfO2", "note": "In every method the tetragonal cell has distorted with the cell's own period, and only 7 to 15% of the Hf and Zr that could have eight bonds keep them. That can halve its permittivity.", "r²SCAN+rVV10": 21.2, "r²SCAN": 21.6, "PBEsol": 22.4, "LDA": 21.6}, {"member": "ZrO2", "note": "In every method the tetragonal cell has distorted with the cell's own period, and only 11 to 22% of the Hf and Zr that could have eight bonds keep them. That can halve its permittivity.", "r²SCAN+rVV10": 26.1, "r²SCAN": 26.3}], "agreement": {"margin": 0.3, "all methods": {"on_each_member's_sign": {"agree": 3, "disagree": 0}, "on_each_pair's_order": {"agree": 2, "disagree": 0, "too_close_to_tell": 1}}, "r²SCAN against r²SCAN+rVV10": {"on_each_member's_sign": {"agree": 3, "disagree": 0}, "on_each_pair's_order": {"agree": 2, "disagree": 0, "too_close_to_tell": 1}, "mean_difference": 0.167, "mean_absolute_difference_as_percent_of_the_mean_size": 0.9, "mean_absolute_difference_in_changes_between_members_as_percent_of_their_mean_size": 9.3}, "PBEsol against r²SCAN+rVV10": {"on_each_member's_sign": {"agree": 2, "disagree": 0}, "on_each_pair's_order": {"agree": 1, "disagree": 0}, "mean_difference": 0.95, "mean_absolute_difference_as_percent_of_the_mean_size": 4.0, "mean_absolute_difference_in_changes_between_members_as_percent_of_their_mean_size": 9.3}, "LDA against r²SCAN+rVV10": {"on_each_member's_sign": {"agree": 2, "disagree": 0}, "on_each_pair's_order": {"agree": 1, "disagree": 0}, "mean_difference": -0.1, "mean_absolute_difference_as_percent_of_the_mean_size": 2.1, "mean_absolute_difference_in_changes_between_members_as_percent_of_their_mean_size": 18.5}}}, {"quantity": "the monoclinic phase's static permittivity normal to the film, with its long axis (when stress-free) at about 55° to the film's normal, its twofold axis at about 55° to the film's normal and the normal within its obtuse angle", "methods_and_checks": ["DFT, for one domain at 0 K, from structures that the learned potential PET-MAD proposed. Each functional has its own relaxations. Against measurements, the static permittivity of stress-free cells in r²SCAN+rVV10 had errors of −31 to +145% (8 values) in HfO2 and its alloys and −11 to +27% (6 values) in ZrO2 and its alloys."], "members": [{"member": "Hf0.5Zr0.5O2", "r²SCAN+rVV10": 20.5, "r²SCAN": 20.9, "PBEsol": 21.3, "LDA": 20.1}, {"member": "HfO2", "r²SCAN+rVV10": 19.1, "r²SCAN": 19.5, "PBEsol": 20.0, "LDA": 19.0}, {"member": "ZrO2", "r²SCAN+rVV10": 21.9, "r²SCAN": 22.4, "PBEsol": 22.7, "LDA": 21.2}], "agreement": {"margin": 0.2, "all methods": {"on_each_member's_sign": {"agree": 3, "disagree": 0}, "on_each_pair's_order": {"agree": 3, "disagree": 0}}, "r²SCAN against r²SCAN+rVV10": {"on_each_member's_sign": {"agree": 3, "disagree": 0}, "on_each_pair's_order": {"agree": 3, "disagree": 0}, "mean_difference": 0.433, "mean_absolute_difference_as_percent_of_the_mean_size": 2.1, "mean_absolute_difference_in_changes_between_members_as_percent_of_their_mean_size": 3.6}, "PBEsol against r²SCAN+rVV10": {"on_each_member's_sign": {"agree": 3, "disagree": 0}, "on_each_pair's_order": {"agree": 3, "disagree": 0}, "mean_difference": 0.833, "mean_absolute_difference_as_percent_of_the_mean_size": 4.1, "mean_absolute_difference_in_changes_between_members_as_percent_of_their_mean_size": 3.6}, "LDA against r²SCAN+rVV10": {"on_each_member's_sign": {"agree": 3, "disagree": 0}, "on_each_pair's_order": {"agree": 3, "disagree": 0}, "mean_difference": -0.4, "mean_absolute_difference_as_percent_of_the_mean_size": 2.0, "mean_absolute_difference_in_changes_between_members_as_percent_of_their_mean_size": 21.4}}}]}